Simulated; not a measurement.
{"formula": "TlMn2S4", "space_group": "P2/m", "property": "magnetic ground state among collinear orders", "method": {"name": "r²SCAN", "program": "dft", "known_error": "On metals of V to Ni other than oxides and halides in our tests, it told rightly whether a magnet has a net moment or is an antiferromagnet in 82 of 96, made strong magnets' net moments 14% too large on average, and gave moments to 13 of 22 that have no magnetic order. Its competing phases and elements may have used any of our builds. Put on one zero, their energies agreed within 0.13 meV per atom in nine of ten, but about one magnetic run in fifty ended in another state."}, "notes": ["The moments are spins alone, and a site's is that within a sphere whose radius is about 0.4 of its atom's shortest bond.", "A label such as Mn1 counts that element's sites, in the structure's order.", "The values with spin–orbit coupling rest on a further run, with no atom moved and the spins started along c. All the others leave it out.", "The polarisation is averaged over about 0.1 eV.", "Without a U, r²SCAN can turn an insulating sulfide or selenide with moments into a metal, as r²SCAN did GaV₄S₈ in our tests, though most such metals had no gap in HSE06 either.", "r²SCAN can give a metal moments that are too large, or that the real one lacks, and can choose the wrong order."], "caution": "Some of these results are doubtful; see the notes after them.", "structure": {"cell": {"a": 5.971, "b": 3.486, "c": 7.619, "beta": 90.76}, "sites": [["Tl", "1a", 0, 0, 0], ["Mn", "1c", 0, 0, 0.5], ["Mn", "1h", 0.5, 0.5, 0.5], ["S", "2m", 0.329, 0, 0.3296], ["S", "2n", 0.1677, 0.5, 0.6766]], "relaxed_in": "r²SCAN", "starting_structure": "a calculated one, made by putting other elements into a structure from the Materials Project or the Crystallography Open Database and relaxing it with the learned potential PET-OMat"}, "values": {"magnetic_order": "ferromagnetic", "kind_of_order_is_decided_in_this_method": true, "net_moment_μB_per_formula_unit": 7.0, "magnetisation_T": 0.51, "site_moments_μB": {"Mn1": 3.41, "Mn2": 3.48, "S1": -0.11, "S2": -0.09}, "spin_polarisation_at_fermi_level_percent": 100, "whole_band_gap_of_the_insulating_spin_eV": 0.85, "with_spin_orbit": {"sizes_of_spin_moments_μB": {"Mn": 3.44}, "net_spin_moment_μB_per_formula_unit": 6.99}, "without_it_on_the_same_k_points": {"sizes_of_spin_moments_μB": {"Mn": 3.44}, "net_spin_moment_μB_per_formula_unit": 7.0}, "list_of_orders": [{"order": "parallel spins", "energy_meV_per_magnetic_atom": 0}, {"order": "spins opposed in none of the Mn1–Mn2 pairs at 3.46 Å and half of the Mn1–Mn1 pairs at 7.62 Å", "energy_meV_per_magnetic_atom": 10.5}, {"order": "spins opposed in all of the Mn1–Mn2 pairs at 3.46 Å and none of the Mn1–Mn1 pairs at 7.62 Å", "energy_meV_per_magnetic_atom": 14.8}]}, "ground_state": {"method": "r²SCAN", "program": "dft", "energy_above_hull_meV_per_atom": 4}, "notes_on_the_results": {"notes": ["By their coarse meshes of k-points, the list's energies can be several meV off.", "This is the lowest state found from 13 collinear starts. The list's distances and energies, per Mn, are from rougher runs with fewer k-points, on the structure relaxed from parallel spins. With the two compared states relaxed and with the full k-points, the best other state (spins opposed in all of the Mn1–Mn2 pairs at 3.46 Å and none of Mn1–Mn1 at 7.62 Å) lies 5.4 meV per Mn higher. The list leaves out further states, from +19.7 up.", "It is a half-metal, with its gap in the minority spin."]}}